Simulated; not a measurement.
{"formula": "FrFeTe2", "space_group": "Immm", "property": "band gap", "method": {"name": "HSE06, without phonons or spin–orbit coupling, but for the values that name the coupling", "program": "dft", "known_error": "In our tests on 44 magnetic insulators of 3d metals, HSE06 missed the measured gap, mostly an edge of absorption, by 0.7 eV on average, and was usually too wide."}, "notes": ["HSE06 can open a false gap in a magnetic chalcogenide, pnictide or intermetallic compound of V, Cr, Fe, Co or Ni that is really a metal, or make a real gap far too wide: in one of our tests three times the measured one.", "That is with the moments along c, and is only an estimate, since a magnet's band edges may be other states in the two methods.", "Coordinates of k are in the reciprocal axes of the conventional cell.", "The remaining notes are on the crystal's structure and ground state.", "Nearly all the compounds of Fr from which the hull is built are copies of like elements' compounds, so a missing competing phase is likelier than usual.", "r²SCAN's large moments can open a gap in a chalcogenide or pnictide of Fe, Co or Ni that is really a metal, as FeSe is, though a real gap may also be over twice as wide.", "r²SCAN+rVV10 can choose the wrong magnetic order, or give one to a crystal that really has none."], "structure": {"cell": {"a": 6.121, "b": 7.926, "c": 12.669}, "sites": [["Fr", "4i", 0, 0, 0.3331], ["Fe", "4e", 0.2486, 0, 0], ["Te", "4g", 0, 0.2587, 0], ["Te", "4j", 0.5, 0, 0.1615]], "relaxed_in": "r²SCAN+rVV10", "starting_structure": "a guess, made by putting other elements into another crystal's structure, with its cell estimated from like compounds, by learned potentials and a fit to DFT's volumes"}, "values": {"band_gap_eV": 1.35, "gap_type": "indirect", "valence_top_at": "Γ", "conduction_bottom_at": "zone-boundary point k = (0, 0, 1)", "least_direct_gap_eV": 1.67, "least_direct_gap_at": "zone-boundary point k = (0.5, 0.5, 0.5)", "band_gap_with_spin_orbit_eV": 1.32}, "ground_state": {"method": "r²SCAN+rVV10", "program": "dft", "energy_above_hull_meV_per_atom": 0, "band_gap_eV": 0.79, "band_gap_with_spin_orbit_eV": 0.77, "magnetic_order": "antiferromagnetic"}, "notes_on_the_results": {"notes": ["The gap with spin–orbit coupling is HSE06's, less the 0.03 eV that the coupling takes from the gap in r²SCAN+rVV10 on this structure."]}, "run_times": {"this_property": ["HSE06 single point with band energies (8 atoms, 32 k-points, bands at 6 k-points, spin-polarised): 26 s on 32 vCPUs (AMD EPYC)."]}}